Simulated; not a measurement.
{"formula": "BaAu2GaSn", "space_group": "P4/nmm", "property": "electric field gradients and quadrupole couplings", "method": {"name": "r²SCAN", "program": "dft", "known_error": "These runs use's own PAW data, which differ from the ground state's."}, "notes": ["The gradients are for atoms at rest. Vzz is the tensor's principal value of largest size. A coupling is the size of eQVzz/h, for the isotope's tabulated quadrupole moment Q (Stone, IAEA, INDC(NDS)-0833, 2021). A site's number counts its element's sites in the structure's order.", "Spin–orbit coupling is left out, which can move the gradients at and beside Au and Sn. In our tests it moved some heavy elements' by next to nothing, and Bi's in Bi₂Se₃ by over half."], "caution": "Some of these results are doubtful; see the notes after them.", "values": {"sites": {"Ba": {"Vzz_1e21_V_per_m2": 1.85, "asymmetry": 0.0, "isotope": "137Ba", "quadrupole_coupling_size_MHz": 10.5, "highest_NQR_line_MHz": 5.27}, "Au1": {"Vzz_1e21_V_per_m2": 24.2, "asymmetry": 0.0, "Vzz_axis": "along c", "isotope": "197Au", "quadrupole_coupling_size_MHz": 320, "highest_NQR_line_MHz": 160}, "Au2": {"Vzz_1e21_V_per_m2": -5.64, "asymmetry": 0.0, "Vzz_axis": "along c (towards a neighbouring Ga)", "isotope": "197Au", "quadrupole_coupling_size_MHz": 74.6, "highest_NQR_line_MHz": 37.3}, "Ga": {"Vzz_1e21_V_per_m2": -3.6, "asymmetry": 0.0, "isotope": "69Ga", "quadrupole_coupling_size_MHz": 14.9, "highest_NQR_line_MHz": 7.44}, "Sn": {"Vzz_1e21_V_per_m2": -15.2, "asymmetry": 0.0}}}, "structure": {"origin_choice": 2, "cell": {"a": 4.785, "c": 10.704}, "sites": [["Ba", "2c", 0.25, 0.25, 0.2394], ["Au", "2a", 0.75, 0.25, 0], ["Au", "2c", 0.25, 0.25, 0.6494], ["Ga", "2c", 0.25, 0.25, 0.892], ["Sn", "2b", 0.75, 0.25, 0.5]], "relaxed_in": "r²SCAN", "starting_structure": "a calculated one from the Open Quantum Materials Database"}, "ground_state": {"method": "r²SCAN", "program": "dft", "energy_above_hull_meV_per_atom": 0, "magnetic_order": "none"}, "notes_on_the_results": {"notes": ["At Au2, a coarser mesh of k-points changes the gradient by 7%.", "By Löwdin's projections in the DFT code, Au1's d orbitals hold 9.62 electrons, and dxy + dx²−y² − (dxz + dyz)/2 − dz² is −0.03, with z along the axis of Vzz; Au2's d orbitals hold 9.61 electrons, and dxy + dx²−y² − (dxz + dyz)/2 − dz² is +0.01, with z along the axis of Vzz. These counts move charge from anions to cations, so they compare only between sites with like neighbours, and to about 0.03 electron. A positive imbalance makes Vzz more positive, but uneven p orbitals, which aren't counted, often outweigh it.", "The gradient at Au1 and Au2 is less sure than the known error says. Those of linear gold(I) were 11 to 38% too small, and those of square-planar gold(III) up to 1.9 mm/s off, most of all where the measured one is near zero.", "At Ba, Ga and Sn, a coarser mesh of k-points may change the gradient by up to a quarter, or by 0.04 × 10²¹ V/m² where it is small."]}, "run_times": {"this_property": ["r²SCAN single point with electric field gradients (10 atoms, 1,620 k-points): 67 s on 4 vCPUs (Intel Xeon).", "r²SCAN single point with electric field gradients on a coarser k-mesh as a check (10 atoms, 768 k-points): 30 s on 4 vCPUs (Intel Xeon).", "r²SCAN single point (10 atoms, 384 k-points): 32 s on 4 vCPUs (AMD EPYC).", "Together these used 8.6 vCPU-minutes."]}}